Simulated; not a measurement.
{"formula": "CsNa2Ge17", "space_group": "Fd-3m", "property": "electric field gradients and quadrupole couplings", "method": {"name": "r²SCAN", "program": "dft", "known_error": "In our tests on 74 crystals, 83 quadrupole couplings of various elements lay typically 10% from the measured ones, and within 25% four times in five, though small ones can be far off."}, "notes": ["The gradients are for atoms at rest. Vzz is the tensor's principal value of largest size. A coupling is the size of eQVzz/h, for the isotope's tabulated quadrupole moment Q (Stone, IAEA, INDC(NDS)-0833, 2021). A site's number counts its element's sites in the structure's order."], "caution": "Some of these results are doubtful; see the notes after them.", "structure": {"origin_choice": 2, "cell": {"a": 15.565}, "sites": [["Cs", "8a", 0.125, 0.125, 0.125], ["Na", "16d", 0.5, 0.5, 0.5], ["Ge", "8b", 0.375, 0.375, 0.375], ["Ge", "32e", 0.2826, 0.2826, 0.2826], ["Ge", "96g", 0.0678, 0.0678, 0.8699]], "relaxed_in": "r²SCAN", "starting_structure": "a measured one from the Crystallography Open Database"}, "values": {"sites": {"Cs": {"Vzz_1e21_V_per_m2": 0.0}, "Na": {"Vzz_1e21_V_per_m2": -0.02}, "Ge1": {"Vzz_1e21_V_per_m2": 0.0}, "Ge2": {"Vzz_1e21_V_per_m2": 0.49, "asymmetry": 0.0, "isotope": "73Ge", "quadrupole_coupling_size_MHz": 2.33, "highest_NQR_line_MHz": 0.388}, "Ge3": {"Vzz_1e21_V_per_m2": 0.67, "asymmetry": 0.48, "isotope": "73Ge", "quadrupole_coupling_size_MHz": 3.17, "highest_NQR_line_MHz": 0.518}}}, "ground_state": {"method": "r²SCAN", "program": "dft", "energy_above_hull_meV_per_atom": 3, "magnetic_order": "none"}, "notes_on_the_results": {"notes": ["At Na, a coarser mesh of k-points changes the gradient by 91%.", "Among the atoms of Na, Vzz lies along 4 different directions.", "At Ge2 and Ge3, a coarser mesh of k-points may change the gradient by up to a quarter, or by 0.04 × 10²¹ V/m² where it is small.", "At Na the asymmetry comes out as 0.00, with Vzz along ⟨111⟩ (towards a neighbouring Ge), and 23Na's coupling and highest NQR line as 0.04 and 0.02 MHz. Only Vzz is given as a value, and it shows only that the gradient is near zero, since in a metal so small a one may be mostly the k-mesh's noise.", "The remaining notes are on the crystal's structure and ground state.", "The ground state's Fermi level lies about 1.4 eV above a gap of about 0.4 eV, with 6 electrons between them for every 40 atoms."]}, "run_times": {"this_property": ["r²SCAN single point with electric field gradients, 2 runs (40 atoms): 15 s (4×4×4 k-mesh) and 32 s (5×5×5 k-mesh) on 16 vCPUs."]}}